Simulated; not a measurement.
{"formula": "Fe3O2(BO3)", "space_group": "P2/m", "property": "effective masses", "method": {"name": "r²SCAN+U without spin–orbit coupling or phonons, as the bare bands' conductivity masses, averaged over each edge's carriers at 300 K", "program": "The DFT code and BoltzTraP2 26.3.1"}, "notes": ["A carrier's mass is the harmonic mean over directions.", "The distance to the next band is the least at one k-point, among the states within 0.1 eV of the edge.", "The moments are held in their order, which a real crystal may have lost at 300 K. Another order, even of nearly the same energy, can halve or double a heavy mass.", "Values are capped at 50 mₑ. A heavier mass is only rough, and the interpolation's noise can make it far too light.", "These masses can depend strongly on the U, and with the same U two codes differed by a quarter in one of our tests. Real carriers in such a crystal may hop as small polarons, which are left out.", "The remaining notes are on the crystal's structure and ground state.", "In our tests on oxides, the gap in r²SCAN with a U missed measured ones by 0.5 eV on average, and was about as often too wide as too narrow.", "r²SCAN+U can choose the wrong magnetic order, or give one to a crystal that really has none."], "caution": "Some of these results are doubtful; see the notes after them.", "structure": {"cell": {"a": 5.499, "b": 3.083, "c": 10.66, "beta": 93.3}, "sites": [["Fe", "1a", 0, 0, 0], ["Fe", "1c", 0, 0, 0.5], ["Fe", "1d", 0.5, 0, 0], ["Fe", "1h", 0.5, 0.5, 0.5], ["Fe", "2n", 0.2214, 0.5, 0.772], ["B", "2m", 0.2829, 0, 0.2573], ["O", "2m", 0.0591, 0, 0.1923], ["O", "2m", 0.2944, 0, 0.3872], ["O", "2m", 0.505, 0, 0.8048], ["O", "2n", 0.1807, 0.5, 0.5883], ["O", "2n", 0.2368, 0.5, 0.9687]], "relaxed_in": "r²SCAN+U (U = 2.5 eV on Fe)", "starting_structure": "a calculated one from the Materials Project"}, "values": {"electron_mass_mₑ": 1.8, "electron_masses_by_direction_mₑ": {"along a": 0.64, "along b": 13, "normal to the ab plane": "over 50"}, "electron_density_of_states_mass_mₑ": 4.3, "effective_density_of_conduction_states_at_300_K_per_cm3": 2.2e+20, "distance_to_the_next_conduction_band_of_its_spin_eV": 0.42, "hole_mass_mₑ": 8.2, "hole_masses_by_direction_mₑ": {"along a": 2.9, "along b": "over 50", "normal to the ab plane": "over 50"}, "hole_density_of_states_mass_mₑ": 11, "effective_density_of_valence_states_at_300_K_per_cm3": 9.6e+20, "distance_to_the_next_valence_band_of_its_spin_eV": 0.0}, "ground_state": {"method": "r²SCAN+U", "program": "dft", "energy_above_hull_meV_per_atom": 0, "magnetic_order": "antiferromagnetic", "kind_of_order_is_decided_in_this_method": false}, "notes_on_the_results": {"notes": ["Electrons: 0.64 mₑ along a, 12.8 along b and 4700 normal to the ab plane, with a harmonic mean of 1.83. Their density-of-states mass, with all bands and valleys, is 4.28 mₑ. At the edge's own wavevector, the next band of its spin lies 0.53 eV higher. Among the states within 0.1 eV of the edge, that vertical distance falls to about 0.42 eV.", "Holes: 2.93 mₑ along a, 51 along b and 230 normal to the ab plane, with a harmonic mean of 8.21. Their density-of-states mass, with all bands and valleys, is 11.4 mₑ. At the edge's own wavevector, the next band of its spin lies 0.03 eV lower. Among the states within 0.1 eV of the edge, that vertical distance falls to zero.", "HSE06 puts a band edge in another valley, so the masses may differ from these.", "The magnetic cell is twice as large as the crystal's primitive cell. That folds the bands, so the next band can be the same one, brought from another wavevector.", "The remaining notes are on the crystal's structure and ground state.", "The lowest calculated mixture of competing phases rests on the fitted energy of Fe, with which that metal's compounds are usually off by 0.1 eV for each of its atoms, and seldom by over 0.3. Alloys and other metal-rich compounds of Fe are left out in r²SCAN+U, and one of them might lower the mixture.", "The magnetic order is undecided, since the lowest states are too close to rank with confidence.", "In its magnetic order, a distortion shifts atoms by up to 0.03 Å, which is averaged out in the structure that is given."], "on_the_method": {"known_error": "We have no test on magnets or on bands as narrow as its holes', whose masses depend strongly on the functional and the U, and whose real carriers often hop as small polarons."}}, "run_times": {"this_property": ["r²SCAN+U single point with band energies, 5 runs (36 atoms, 108 k-points, spin-polarised): from 62 s (bands at 48 k-points) to 4.0 min (bands at 320 k-points) on 16 vCPUs (AMD EPYC), summing to 15 min.", "BoltzTraP2, band interpolation and Boltzmann transport (36 atoms, 10 bands, 547 irreducible k-points): 7 s on 4 vCPUs (AMD EPYC).", "Together these used 3.9 vCPU-hours."]}}